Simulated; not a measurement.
{"formula": "Mn7F18", "space_group": "P-1", "property": "orbital make-up of the electronic states", "method": {"name": "r²SCAN+U (U = 1.7 eV on Mn), with Löwdin's projections of the states", "program": "our DFT code", "known_error": "In our tests on eleven compounds of Cr to Ni, VASP's U, which acts on other orbitals than our DFT code's, gave the d states 1 to 9 points more of the valence edge, in one made the lowest empty state another band's, and moved the d states' centre up by up to 0.4 eV and the anion's p down by up to 0.6 in the five where those were compared, while another choice of orbitals often changes a share by 10 to 60% of itself."}, "notes": ["Our DFT code projects the states on free atoms' orbitals, made orthogonal by Löwdin's method, and our own script averages over energy, so counts and shares are approximate.", "A shell's centre is the mean energy of the middle 80% of its filled states, over all its element's atoms, and its marks are the means around their 10% and 90% points. Its count includes its share of the bonds, so a formally empty shell has one too.", "What a shell has below the lowest energy that is counted, as in the 2s bands of N, O and F, is left out, so its count can be short.", "Energies are from the valence-band top, and states are counted down to −12 eV. A shell may have gaps between its marks, so its centre is a mean and needn't be a level. Weight in a distant band can pull a mark far out, and the centre too.", "The U lowers the filled states of the shell that it acts on and raises the empty ones, so these figures depend on its size.", "The shares of the highest filled and the lowest empty state are means over any states that are degenerate with them. Those within 0.3 eV can differ, since a flatter band nearby can outweigh that state.", "The rest of the states lies in shells that aren't named, such as most elements' outer s, or in no orbital, as between the atoms. Most metals' empty p shells aren't projected on, so their neighbours' counts and shares take in part of that weight.", "The remaining notes are on the crystal's structure and ground state.", "In our tests on five chlorides and bromides, the gap in r²SCAN with a U was up to 1.5 eV too narrow. We have tested no fluoride, whose gap may be several eV too narrow.", "r²SCAN+U can choose the wrong magnetic order, or give one to a crystal that really has none."], "caution": "The crystal's structure or ground state is in some doubt; see the notes after the results.", "structure": {"cell": {"a": 7.083, "b": 7.427, "c": 7.994, "alpha": 93.86, "beta": 95.03, "gamma": 115.08}, "sites": [["Mn", "1a", 0, 0, 0], ["Mn", "2i", 0.1699, 0.3757, 0.7009], ["Mn", "2i", 0.2018, 0.8816, 0.6868], ["Mn", "2i", 0.3952, 0.2855, 0.3828], ["F", "2i", 0.0737, 0.2428, 0.9136], ["F", "2i", 0.0805, 0.7784, 0.4358], ["F", "2i", 0.1087, 0.1417, 0.2616], ["F", "2i", 0.0984, 0.5867, 0.7344], ["F", "2i", 0.2442, -0.0051, 0.9389], ["F", "2i", 0.2665, 0.1776, 0.6209], ["F", "2i", 0.3295, 0.5078, 0.4753], ["F", "2i", 0.4411, 0.5393, 0.7997], ["F", "2i", 0.4914, 0.9017, 0.6603]], "relaxed_in": "r²SCAN+U (U = 1.7 eV on Mn)", "starting_structure": "a calculated one from the Materials Project"}, "values": {"filled_shells": {"Mn 3d": {"electrons_per_atom": 4.9, "centre_eV": -3.55, "lower_mark_eV": -6.6, "upper_mark_eV": -1.1}, "F 2p": {"electrons_per_atom": 5.7, "centre_eV": -4.77, "lower_mark_eV": -6.5, "upper_mark_eV": -2.9}}, "shares_within_0.3_eV_of_the_valence_band_top_percent": {"Mn 3d": 65, "F 2p": 33, "the rest": 3}, "shares_within_0.3_eV_of_the_conduction_band_bottom_percent": {"Mn 3d": 63, "F 2p": 35, "the rest": 2}, "shares_of_the_highest_filled_state_percent": {"Mn 3d": 64, "F 2p": 34, "the rest": 2}, "shares_of_the_lowest_empty_state_percent": {"Mn 3d": 63, "F 2p": 34, "the rest": 2}, "other_spins_edge_below_the_valence_band_top_eV": 3.15, "other_spins_edge_above_the_conduction_band_bottom_eV": 3.08, "top_and_bottom_have_opposite_spins": false}, "ground_state": {"method": "r²SCAN+U", "program": "our DFT code", "energy_above_hull_meV_per_atom": 48, "magnetic_order": "ferromagnetic"}, "notes_on_the_results": {"notes": ["The remaining notes are on the crystal's structure and ground state.", "The electrons with a U may settle in several states, and this is the lowest that a search found in this cell."]}, "run_times": {"this_property": ["Our DFT code, r²SCAN+U single point with density of states (25 atoms, 100 k-points, 567-point k-mesh for the density of states, spin-polarised): 3.5 min on 16 vCPUs (AMD EPYC)."]}}